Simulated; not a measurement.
{"material": "amorphous Tm₀.₈Ta₀.₂O₁.₇ on 4H-SiC", "family": "amorphous insulators on GaN and silicon carbide", "design": {"channel": "4H-SiC", "host": "Tm", "guest": "Ta", "share": 0.2, "nitrogen": 0}, "what": "one periodic stack of partly crystallised Tm₀.₈Ta₀.₂O₁.₇ and 4H-SiC(0001), with two interfaces", "formula": "Ta7Tm27C120H24O70Si120", "method": "Quenched from the melt with the learned potential PET-MAD, and partly relaxed in r²SCAN (our DFT code) with the channel's inner planes held. The barriers use this stack's line-up, HSE06 edges for the channel, and dielectric-dependent PBE0 edges for the vibrating glass. The channel is two mirrored halves, whose backs are capped with hydrogen and face each other across a gap.", "check_against_measurements": {"summary": "Barriers for holes were compared with 18 photoemission values from three groups, mostly of simple oxides on GaN. A change of insulator within one group's values was 0.63 eV off, against 1.03 eV for predicting no change, but among the metal oxides alone it was hardly better than predicting no change. Barriers for electrons failed the same check (1.6 eV off, no better than no change), and oxynitrides, the interface's own dipole and the other properties are unchecked.", "properties": {"barrier for holes": {"bar": "missed, with an error in a change of 0.63 eV, where 0.5 was allowed and predicting no change gives 1.03", "least_change_taken_as_resolved": "0.65 eV"}}, "failed": {"barrier for electrons": "an error in a change of 1.63 eV, against a bar of 0.50 and 1.60 for predicting no change"}}, "known_limit": "Against 12 measured cases on GaN and SiC, ten of this method's conduction edges were within about 0.8 eV, as often high as low. MgO's was about 3 eV too low, and that of an oxide of Al and Ti 1.5 eV too high. So a change in the barrier for electrons between insulators was no better than predicting none. Where our DFT code holds a lanthanide's 4f shell in the core, it uses pslibrary's PAW files with an added f projector. That projector was set by agreement with VASP, so a repeat in VASP isn't wholly independent.", "caveats": ["The learned potential treated Tm as Lu. DFT has Tm with its 4f shell in the core, so the edges leave out any 4f levels.", "By our own rule, a cell is partly crystallised if its cations' strongest Bragg peak is over half a perfect crystal's. Glassy ones have 0.15 to 0.4 of it, and some lie between.", "The hybrid's gaps of these glasses can miss those of real films by about 2 eV either way. Silica's is 9.9 eV against a measured 8.9 (Afanas'ev and Stesmans, 2000), and MgO's barriers on GaN are 2.3 eV for holes and 0.1 for electrons, against a measured 1.2 and 2.8 (Supardan and colleagues, 2019)."], "quench_ps": 13.8, "partly_crystallised": true, "strongest_bragg_peak_of_the_cations": 0.539, "barriers_ev": {"electrons": 1.078, "holes": 1.634}, "r2scan_gap_at_one_k_point_ev": 1.13, "largest_force_left_ev_angstrom": 0.052, "structure_from_learned_potential": {"lattice_angstrom": [[9.228, 5.328, 0.0], [-9.228, 5.328, 0.0], [0.0, 0.0, 44.193]], "sites_fractional": [["Si", 0.9995, 0.5009, 0.6199], ["Si", 0.1656, 0.8317, 0.62], ["Si", 0.9978, 0.0007, 0.6207], ["Si", 0.1702, 0.3357, 0.6214], ["Si", 0.3368, 0.6712, 0.6206], ["Si", 0.3304, 0.1615, 0.6207], ["Si", 0.5007, 0.4993, 0.6121], ["Si", 0.6671, 0.8336, 0.6213], ["Si", 0.5013, 0.9996, 0.6197], ["Si", 0.6655, 0.3285, 0.6194], ["Si", 0.8331, 0.6605, 0.6201], ["Si", 0.8319, 0.1642, 0.6208], ["C", 0.1675, 0.6666, 0.6058], ["C", 0.3326, 0.9982, 0.6058], ["C", 0.1667, 0.1674, 0.6067], ["C", 0.334, 0.5014, 0.6059], ["C", 0.5021, 0.8335, 0.6056], ["C", 0.4975, 0.3299, 0.6058], ["C", 0.6685, 0.6666, 0.6063], ["C", 0.8327, 0.9987, 0.6058], ["C", 0.6671, 0.1648, 0.6052], ["C", 0.8319, 0.4964, 0.6051], ["C", 0.9981, 0.8322, 0.6065], ["C", 0.0018, 0.3332, 0.607], ["Si", 0.1668, 0.6671, 0.5632], ["Si", 0.3328, 0.9993, 0.5632], ["Si", 0.166, 0.1664, 0.5636], ["Si", 0.3326, 0.5001, 0.5624], ["Si", 0.5005, 0.8339, 0.5633], ["Si", 0.4993, 0.3321, 0.5623], ["Si", 0.6677, 0.6676, 0.5626], ["Si", 0.8331, 0.0, 0.5634], ["Si", 0.6672, 0.1662, 0.563], ["Si", 0.8336, 0.4994, 0.5629], ["Si", 0.9998, 0.8333, 0.5635], ["Si", 0.0, 0.3329, 0.5637], ["C", 0.1667, 0.5, 0.549], ["C", 0.3333, 0.8333, 0.549], ["C", 0.1667, 1.0, 0.549], ["C", 0.3333, 0.3333, 0.549], ["C", 0.5, 0.6667, 0.549], ["C", 0.5, 0.1667, 0.549], ["C", 0.6667, 0.5, 0.549], ["C", 0.8333, 0.8333, 0.549], ["C", 0.6667, 1.0, 0.549], ["C", 0.8333, 0.3333, 0.549], ["C", 0.0, 0.6667, 0.549], ["C", 0.0, 0.1667, 0.549], ["Si", 0.1667, 0.5, 0.5062], ["Si", 0.3333, 0.8333, 0.5062], ["Si", 0.1667, 1.0, 0.5062], ["Si", 0.3333, 0.3333, 0.5062], ["Si", 0.5, 0.6667, 0.5062], ["Si", 0.5, 0.1667, 0.5062], ["Si", 0.6667, 0.5, 0.5062], ["Si", 0.8333, 0.8333, 0.5062], ["Si", 0.6667, 1.0, 0.5062], ["Si", 0.8333, 0.3333, 0.5062], ["Si", 0.0, 0.6667, 0.5062], ["Si", 0.0, 0.1667, 0.5062], ["C", 0.1667, 0.6667, 0.4919], ["C", 0.3333, 0.0, 0.4919], ["C", 0.1667, 0.1667, 0.4919], ["C", 0.3333, 0.5, 0.4919], ["C", 0.5, 0.8333, 0.4919], ["C", 0.5, 0.3333, 0.4919], ["C", 0.6667, 0.6667, 0.4919], ["C", 0.8333, 0.0, 0.4919], ["C", 0.6667, 0.1667, 0.4919], ["C", 0.8333, 0.5, 0.4919], ["C", 0.0, 0.8333, 0.4919], ["C", 0.0, 0.3333, 0.4919], ["Si", 0.1667, 0.6667, 0.4492], ["Si", 0.3333, 0.0, 0.4492], ["Si", 0.1667, 0.1667, 0.4492], ["Si", 0.3333, 0.5, 0.4492], ["Si", 0.5, 0.8333, 0.4492], ["Si", 0.5, 0.3333, 0.4492], ["Si", 0.6667, 0.6667, 0.4492], ["Si", 0.8333, 0.0, 0.4492], ["Si", 0.6667, 0.1667, 0.4492], ["Si", 0.8333, 0.5, 0.4492], ["Si", 0.0, 0.8333, 0.4492], ["Si", 0.0, 0.3333, 0.4492], ["C", 1.0, 0.5, 0.4351], ["C", 0.1667, 0.8333, 0.4351], ["C", 0.0, 0.0, 0.4351], ["C", 0.1667, 0.3333, 0.4351], ["C", 0.3333, 0.6667, 0.4351], ["C", 0.3333, 0.1667, 0.4351], ["C", 0.5, 0.5, 0.4351], ["C", 0.6667, 0.8333, 0.4351], ["C", 0.5, 1.0, 0.4351], ["C", 0.6667, 0.3333, 0.4351], ["C", 0.8333, 0.6667, 0.4351], ["C", 0.8333, 0.1667, 0.4351], ["Si", 1.0, 0.5, 0.3922], ["Si", 0.1667, 0.8333, 0.3922], ["Si", 0.0, 0.0, 0.3922], ["Si", 0.1667, 0.3333, 0.3922], ["Si", 0.3333, 0.6667, 0.3922], ["Si", 0.3333, 0.1667, 0.3922], ["Si", 0.5, 0.5, 0.3922], ["Si", 0.6667, 0.8333, 0.3922], ["Si", 0.5, 1.0, 0.3922], ["Si", 0.6667, 0.3333, 0.3922], ["Si", 0.8333, 0.6667, 0.3922], ["Si", 0.8333, 0.1667, 0.3922], ["C", 0.1667, 0.6667, 0.3779], ["C", 0.3333, 0.0, 0.3779], ["C", 0.1667, 0.1667, 0.3779], ["C", 0.3333, 0.5, 0.3779], ["C", 0.5, 0.8333, 0.3779], ["C", 0.5, 0.3333, 0.3779], ["C", 0.6667, 0.6667, 0.3779], ["C", 0.8333, 0.0, 0.3779], ["C", 0.6667, 0.1667, 0.3779], ["C", 0.8333, 0.5, 0.3779], ["C", 0.0, 0.8333, 0.3779], ["C", 0.0, 0.3333, 0.3779], ["H", 0.1667, 0.6667, 0.3537], ["H", 0.3333, 0.0, 0.3537], ["H", 0.1667, 0.1667, 0.3537], ["H", 0.3333, 0.5, 0.3537], ["H", 0.5, 0.8333, 0.3537], ["H", 0.5, 0.3333, 0.3537], ["H", 0.6667, 0.6667, 0.3537], ["H", 0.8333, 0.0, 0.3537], ["H", 0.6667, 0.1667, 0.3537], ["H", 0.8333, 0.5, 0.3537], ["H", 0.0, 0.8333, 0.3537], ["H", 0.0, 0.3333, 0.3537], ["Si", 0.0025, 0.5103, 1.0], ["Si", 0.1671, 0.838, 0.0003], ["Si", 0.0044, 0.0091, 0.0007], ["Si", 0.1675, 0.3382, 0.0003], ["Si", 0.3346, 0.6707, 0.9993], ["Si", 0.334, 0.1746, 0.0016], ["Si", 0.5026, 0.5046, 0.9976], ["Si", 0.6652, 0.8434, 0.9979], ["Si", 0.4977, 0.0055, 0.002], ["Si", 0.6679, 0.3399, 0.0006], ["Si", 0.8366, 0.6785, 0.9981], ["Si", 0.8291, 0.1705, 0.9992], ["C", 0.1687, 0.6724, 0.0145], ["C", 0.3311, 0.0053, 0.0145], ["C", 0.1674, 0.173, 0.0152], ["C", 0.3353, 0.5035, 0.0136], ["C", 0.5002, 0.8382, 0.0142], ["C", 0.5016, 0.3391, 0.0145], ["C", 0.6677, 0.6751, 0.0118], ["C", 0.8343, 0.0058, 0.0132], ["C", 0.6664, 0.172, 0.015], ["C", 0.835, 0.5094, 0.0136], ["C", 0.0016, 0.8406, 0.0142], ["C", 0.9989, 0.3387, 0.0129], ["Si", 0.167, 0.6674, 0.057], ["Si", 0.3327, 0.0007, 0.0573], ["Si", 0.1668, 0.1678, 0.0575], ["Si", 0.334, 0.5005, 0.0565], ["Si", 0.5003, 0.8336, 0.0569], ["Si", 0.5003, 0.3346, 0.057], ["Si", 0.6668, 0.6683, 0.0558], ["Si", 0.8331, 0.0006, 0.0566], ["Si", 0.6669, 0.1676, 0.0573], ["Si", 0.8337, 0.5021, 0.0566], ["Si", 0.9999, 0.8342, 0.0569], ["Si", 0.9997, 0.3343, 0.0565], ["C", 0.1667, 0.5, 0.0711], ["C", 0.3333, 0.8333, 0.0711], ["C", 0.1667, 1.0, 0.0711], ["C", 0.3333, 0.3333, 0.0711], ["C", 0.5, 0.6667, 0.0711], ["C", 0.5, 0.1667, 0.0711], ["C", 0.6667, 0.5, 0.0711], ["C", 0.8333, 0.8333, 0.0711], ["C", 0.6667, 1.0, 0.0711], ["C", 0.8333, 0.3333, 0.0711], ["C", 0.0, 0.6667, 0.0711], ["C", 0.0, 0.1667, 0.0711], ["Si", 0.1667, 0.5, 0.1139], ["Si", 0.3333, 0.8333, 0.1139], ["Si", 0.1667, 1.0, 0.1139], ["Si", 0.3333, 0.3333, 0.1139], ["Si", 0.5, 0.6667, 0.1139], ["Si", 0.5, 0.1667, 0.1139], ["Si", 0.6667, 0.5, 0.1139], ["Si", 0.8333, 0.8333, 0.1139], ["Si", 0.6667, 1.0, 0.1139], ["Si", 0.8333, 0.3333, 0.1139], ["Si", 0.0, 0.6667, 0.1139], ["Si", 0.0, 0.1667, 0.1139], ["C", 0.1667, 0.6667, 0.1282], ["C", 0.3333, 0.0, 0.1282], ["C", 0.1667, 0.1667, 0.1282], ["C", 0.3333, 0.5, 0.1282], ["C", 0.5, 0.8333, 0.1282], ["C", 0.5, 0.3333, 0.1282], ["C", 0.6667, 0.6667, 0.1282], ["C", 0.8333, 0.0, 0.1282], ["C", 0.6667, 0.1667, 0.1282], ["C", 0.8333, 0.5, 0.1282], ["C", 0.0, 0.8333, 0.1282], ["C", 0.0, 0.3333, 0.1282], ["Si", 0.1667, 0.6667, 0.1709], ["Si", 0.3333, 0.0, 0.1709], ["Si", 0.1667, 0.1667, 0.1709], ["Si", 0.3333, 0.5, 0.1709], ["Si", 0.5, 0.8333, 0.1709], ["Si", 0.5, 0.3333, 0.1709], ["Si", 0.6667, 0.6667, 0.1709], ["Si", 0.8333, 0.0, 0.1709], ["Si", 0.6667, 0.1667, 0.1709], ["Si", 0.8333, 0.5, 0.1709], ["Si", 0.0, 0.8333, 0.1709], ["Si", 0.0, 0.3333, 0.1709], ["C", 1.0, 0.5, 0.185], ["C", 0.1667, 0.8333, 0.185], ["C", 0.0, 0.0, 0.185], ["C", 0.1667, 0.3333, 0.185], ["C", 0.3333, 0.6667, 0.185], ["C", 0.3333, 0.1667, 0.185], ["C", 0.5, 0.5, 0.185], ["C", 0.6667, 0.8333, 0.185], ["C", 0.5, 1.0, 0.185], ["C", 0.6667, 0.3333, 0.185], ["C", 0.8333, 0.6667, 0.185], ["C", 0.8333, 0.1667, 0.185], ["Si", 1.0, 0.5, 0.2279], ["Si", 0.1667, 0.8333, 0.2279], ["Si", 0.0, 0.0, 0.2279], ["Si", 0.1667, 0.3333, 0.2279], ["Si", 0.3333, 0.6667, 0.2279], ["Si", 0.3333, 0.1667, 0.2279], ["Si", 0.5, 0.5, 0.2279], ["Si", 0.6667, 0.8333, 0.2279], ["Si", 0.5, 1.0, 0.2279], ["Si", 0.6667, 0.3333, 0.2279], ["Si", 0.8333, 0.6667, 0.2279], ["Si", 0.8333, 0.1667, 0.2279], ["C", 0.1667, 0.6667, 0.2422], ["C", 0.3333, 0.0, 0.2422], ["C", 0.1667, 0.1667, 0.2422], ["C", 0.3333, 0.5, 0.2422], ["C", 0.5, 0.8333, 0.2422], ["C", 0.5, 0.3333, 0.2422], ["C", 0.6667, 0.6667, 0.2422], ["C", 0.8333, 0.0, 0.2422], ["C", 0.6667, 0.1667, 0.2422], ["C", 0.8333, 0.5, 0.2422], ["C", 0.0, 0.8333, 0.2422], ["C", 0.0, 0.3333, 0.2422], ["H", 0.1667, 0.6667, 0.2664], ["H", 0.3333, 0.0, 0.2664], ["H", 0.1667, 0.1667, 0.2664], ["H", 0.3333, 0.5, 0.2664], ["H", 0.5, 0.8333, 0.2664], ["H", 0.5, 0.3333, 0.2664], ["H", 0.6667, 0.6667, 0.2664], ["H", 0.8333, 0.0, 0.2664], ["H", 0.6667, 0.1667, 0.2664], ["H", 0.8333, 0.5, 0.2664], ["H", 0.0, 0.8333, 0.2664], ["H", 0.0, 0.3333, 0.2664], ["Tm", 0.3922, 0.3232, 0.6906], ["O", 0.5034, 0.9991, 0.6564], ["Tm", 0.8698, 0.7716, 0.8097], ["O", 0.6221, 0.1791, 0.9142], ["O", 0.9772, 0.9549, 0.7797], ["Ta", 0.1644, 0.011, 0.874], ["Tm", 0.6281, 0.8666, 0.8701], ["O", 0.3329, 0.6649, 0.9632], ["O", 0.6334, 0.1117, 0.7646], ["O", 0.1851, 0.8023, 0.7752], ["Tm", 0.1668, 0.5431, 0.6869], ["Tm", 0.3487, 0.4068, 0.8674], ["O", 0.9896, 0.3641, 0.7076], ["O", 0.8083, 0.1645, 0.9623], ["Ta", 0.1777, 0.1797, 0.9353], ["Ta", 0.0498, 0.6526, 0.7523], ["O", 0.8796, 0.6125, 0.779], ["O", 0.3195, 0.1768, 0.851], ["O", 0.4532, 0.18, 0.7132], ["O", 0.1891, 0.3534, 0.6586], ["O", 0.3636, 0.1026, 0.7725], ["Tm", 0.9353, 0.209, 0.8756], ["Tm", 0.2368, 0.5244, 0.9274], ["Tm", 0.868, 0.2544, 0.7474], ["O", 0.9121, 0.2428, 0.7958], ["O", 0.8342, 0.0719, 0.7191], ["Ta", 0.5312, 0.6803, 0.7998], ["O", 0.1641, 0.3258, 0.9628], ["O", 0.5465, 0.8655, 0.7975], ["O", 0.0042, 0.5235, 0.9624], ["Tm", 0.8809, 0.4503, 0.8204], ["O", 0.809, 0.031, 0.8414], ["Tm", 0.7547, 0.5996, 0.8809], ["Ta", 0.6054, 0.0015, 0.9329], ["O", 0.3535, 0.6, 0.8794], ["O", 0.5333, 0.995, 0.8513], ["O", 0.2902, 0.116, 0.9105], ["O", 0.1272, 0.2918, 0.8462], ["O", 0.6693, 0.8314, 0.6576], ["Tm", 0.0117, 0.1872, 0.6891], ["O", 0.2351, 0.8948, 0.8653], ["O", 0.659, 0.727, 0.8338], ["O", 0.1983, 0.6911, 0.7221], ["Tm", 0.1631, 0.079, 0.752], ["O", 0.3338, 0.1579, 0.6574], ["O", 0.6695, 0.8707, 0.9603], ["O", 0.3356, 0.6676, 0.6567], ["O", 0.0253, 0.3616, 0.9104], ["O", 0.1522, 0.9456, 0.7149], ["Tm", 0.4032, 0.2746, 0.8062], ["O", 0.4086, 0.4838, 0.8188], ["O", 0.6732, 0.7014, 0.7733], ["O", 0.7977, 0.2889, 0.8564], ["O", 0.5537, 0.4009, 0.8839], ["Tm", 0.7079, 0.563, 0.744], ["O", 0.6055, 0.4896, 0.7018], ["Tm", 0.0046, 0.1096, 0.8139], ["O", 0.8276, 0.1542, 0.6575], ["Tm", 0.1769, 0.4378, 0.8004], ["O", 0.0073, 0.828, 0.9058], ["O", 0.1993, 0.2461, 0.7866], ["O", 0.8339, 0.6486, 0.6568], ["O", 0.8624, 0.6152, 0.8409], ["O", 0.1474, 0.6631, 0.9095], ["O", 0.1094, 0.5527, 0.8307], ["Tm", 0.8445, 0.8879, 0.9293], ["Tm", 0.6564, 0.9767, 0.6872], ["O", 0.3546, 0.6229, 0.7754], ["O", 0.3025, 0.3603, 0.9151], ["O", 0.0418, 0.0871, 0.9025], ["O", 0.0227, 0.0281, 0.9629], ["Tm", 0.9891, 0.8292, 0.6838], ["O", 0.7042, 0.749, 0.8969], ["O", 0.3275, 0.1851, 0.9642], ["O", 0.5104, 0.4952, 0.9611], ["O", 0.4794, 0.8671, 0.9071], ["O", 0.8468, 0.5333, 0.915], ["O", 0.9973, 0.0054, 0.658], ["O", 0.6526, 0.3203, 0.6554], ["Tm", 0.6789, 0.0961, 0.8146], ["O", 0.8596, 0.707, 0.9609], ["O", 0.671, 0.3425, 0.9638], ["O", 0.768, 0.0283, 0.9061], ["Ta", 0.5444, 0.2174, 0.751], ["O", 0.9959, 0.509, 0.6569], ["Tm", 0.2352, 0.6985, 0.8655], ["Tm", 0.5122, 0.3359, 0.9333], ["Tm", 0.3931, 0.8378, 0.7603], ["O", 0.9177, 0.6522, 0.7186], ["O", 0.476, 0.9216, 0.7172], ["Tm", 0.8441, 0.3439, 0.9335], ["O", 0.0364, 0.482, 0.7671], ["O", 0.1551, 0.8276, 0.9632], ["O", 0.0213, 0.9504, 0.8432], ["O", 0.2015, 0.2413, 0.7169], ["O", 0.491, 0.0041, 0.9653], ["O", 0.1612, 0.8338, 0.6574], ["O", 0.6043, 0.2655, 0.8167], ["Ta", 0.0212, 0.6983, 0.9334], ["Tm", 0.7965, 0.457, 0.6867], ["O", 0.7406, 0.3598, 0.7344], ["Tm", 0.56, 0.1962, 0.8663], ["Tm", 0.3388, 0.9693, 0.6897], ["O", 0.5365, 0.3819, 0.7662]]}, "structure_after_r2scan": {"lattice_angstrom": [[9.228, 5.328, 0.0], [-9.228, 5.328, 0.0], [0.0, 0.0, 44.193]], "sites_fractional": [["Si", 0.9995, 0.499, 0.6196], ["Si", 0.1633, 0.8289, 0.6204], ["Si", 0.9965, 0.9969, 0.6211], ["Si", 0.1694, 0.3339, 0.6211], ["Si", 0.3366, 0.6703, 0.6205], ["Si", 0.3286, 0.1587, 0.6209], ["Si", 0.4998, 0.4985, 0.6118], ["Si", 0.666, 0.8319, 0.6215], ["Si", 0.5, 0.9972, 0.6201], ["Si", 0.6633, 0.3266, 0.6196], ["Si", 0.8314, 0.6564, 0.6205], ["Si", 0.8303, 0.1625, 0.6208], ["C", 0.1669, 0.6652, 0.6058], ["C", 0.3315, 0.9959, 0.6061], ["C", 0.1652, 0.1647, 0.607], ["C", 0.3332, 0.5001, 0.6057], ["C", 0.5017, 0.8324, 0.6056], ["C", 0.4958, 0.3286, 0.6059], ["C", 0.6679, 0.6652, 0.6064], ["C", 0.8322, 0.9973, 0.6062], ["C", 0.6655, 0.1631, 0.6054], ["C", 0.8309, 0.4937, 0.6052], ["C", 0.9964, 0.8295, 0.6066], ["C", 0.0006, 0.3311, 0.607], ["Si", 0.1669, 0.6671, 0.5633], ["Si", 0.3325, 0.9987, 0.5635], ["Si", 0.1656, 0.1658, 0.5638], ["Si", 0.3326, 0.5, 0.5623], ["Si", 0.5005, 0.8339, 0.5634], ["Si", 0.499, 0.3319, 0.5623], ["Si", 0.6677, 0.6675, 0.5626], ["Si", 0.8329, 0.9997, 0.5636], ["Si", 0.6671, 0.1658, 0.5632], ["Si", 0.8335, 0.4988, 0.563], ["Si", 0.9994, 0.8326, 0.5637], ["Si", 0.9997, 0.3322, 0.5638], ["C", 0.1667, 0.5, 0.549], ["C", 0.3333, 0.8333, 0.549], ["C", 0.1667, 1.0, 0.549], ["C", 0.3333, 0.3333, 0.549], ["C", 0.5, 0.6667, 0.549], ["C", 0.5, 0.1667, 0.549], ["C", 0.6667, 0.5, 0.549], ["C", 0.8333, 0.8333, 0.549], ["C", 0.6667, 1.0, 0.549], ["C", 0.8333, 0.3333, 0.549], ["C", 0.0, 0.6667, 0.549], ["C", 0.0, 0.1667, 0.549], ["Si", 0.1667, 0.5, 0.5062], ["Si", 0.3333, 0.8333, 0.5062], ["Si", 0.1667, 1.0, 0.5062], ["Si", 0.3333, 0.3333, 0.5062], ["Si", 0.5, 0.6667, 0.5062], ["Si", 0.5, 0.1667, 0.5062], ["Si", 0.6667, 0.5, 0.5062], ["Si", 0.8333, 0.8333, 0.5062], ["Si", 0.6667, 1.0, 0.5062], ["Si", 0.8333, 0.3333, 0.5062], ["Si", 0.0, 0.6667, 0.5062], ["Si", 0.0, 0.1667, 0.5062], ["C", 0.1667, 0.6667, 0.4919], ["C", 0.3333, 0.0, 0.4919], ["C", 0.1667, 0.1667, 0.4919], ["C", 0.3333, 0.5, 0.4919], ["C", 0.5, 0.8333, 0.4919], ["C", 0.5, 0.3333, 0.4919], ["C", 0.6667, 0.6667, 0.4919], ["C", 0.8333, 0.0, 0.4919], ["C", 0.6667, 0.1667, 0.4919], ["C", 0.8333, 0.5, 0.4919], ["C", 0.0, 0.8333, 0.4919], ["C", 0.0, 0.3333, 0.4919], ["Si", 0.1667, 0.6667, 0.4492], ["Si", 0.3333, 0.0, 0.4492], ["Si", 0.1667, 0.1667, 0.4492], ["Si", 0.3333, 0.5, 0.4492], ["Si", 0.5, 0.8333, 0.4492], ["Si", 0.5, 0.3333, 0.4492], ["Si", 0.6667, 0.6667, 0.4492], ["Si", 0.8333, 0.0, 0.4492], ["Si", 0.6667, 0.1667, 0.4492], ["Si", 0.8333, 0.5, 0.4492], ["Si", 0.0, 0.8333, 0.4492], ["Si", 0.0, 0.3333, 0.4492], ["C", 1.0, 0.5, 0.4351], ["C", 0.1667, 0.8333, 0.4351], ["C", 0.0, 0.0, 0.4351], ["C", 0.1667, 0.3333, 0.4351], ["C", 0.3333, 0.6667, 0.4351], ["C", 0.3333, 0.1667, 0.4351], ["C", 0.5, 0.5, 0.4351], ["C", 0.6667, 0.8333, 0.4351], ["C", 0.5, 1.0, 0.4351], ["C", 0.6667, 0.3333, 0.4351], ["C", 0.8333, 0.6667, 0.4351], ["C", 0.8333, 0.1667, 0.4351], ["Si", 1.0, 0.5, 0.3922], ["Si", 0.1667, 0.8333, 0.3922], ["Si", 0.0, 0.0, 0.3922], ["Si", 0.1667, 0.3333, 0.3922], ["Si", 0.3333, 0.6667, 0.3922], ["Si", 0.3333, 0.1667, 0.3922], ["Si", 0.5, 0.5, 0.3922], ["Si", 0.6667, 0.8333, 0.3922], ["Si", 0.5, 1.0, 0.3922], ["Si", 0.6667, 0.3333, 0.3922], ["Si", 0.8333, 0.6667, 0.3922], ["Si", 0.8333, 0.1667, 0.3922], ["C", 0.1667, 0.6667, 0.3779], ["C", 0.3333, 0.0, 0.3779], ["C", 0.1667, 0.1667, 0.3779], ["C", 0.3333, 0.5, 0.3779], ["C", 0.5, 0.8333, 0.3779], ["C", 0.5, 0.3333, 0.3779], ["C", 0.6667, 0.6667, 0.3779], ["C", 0.8333, 0.0, 0.3779], ["C", 0.6667, 0.1667, 0.3779], ["C", 0.8333, 0.5, 0.3779], ["C", 0.0, 0.8333, 0.3779], ["C", 0.0, 0.3333, 0.3779], ["H", 0.1667, 0.6667, 0.3537], ["H", 0.3333, 0.0, 0.3537], ["H", 0.1667, 0.1667, 0.3537], ["H", 0.3333, 0.5, 0.3537], ["H", 0.5, 0.8333, 0.3537], ["H", 0.5, 0.3333, 0.3537], ["H", 0.6667, 0.6667, 0.3537], ["H", 0.8333, 0.0, 0.3537], ["H", 0.6667, 0.1667, 0.3537], ["H", 0.8333, 0.5, 0.3537], ["H", 0.0, 0.8333, 0.3537], ["H", 0.0, 0.3333, 0.3537], ["Si", 0.0028, 0.5047, 0.9999], ["Si", 0.1663, 0.833, 0.0001], ["Si", 0.0043, 0.0055, 0.001], ["Si", 0.1667, 0.334, 0.0014], ["Si", 0.334, 0.6674, 0.0003], ["Si", 0.3336, 0.1715, 0.002], ["Si", 0.5011, 0.5019, 0.9984], ["Si", 0.6656, 0.8378, 0.999], ["Si", 0.4981, 0.001, 0.0017], ["Si", 0.6665, 0.3351, 0.0005], ["Si", 0.8374, 0.6734, 0.9981], ["Si", 0.8281, 0.1655, 0.9994], ["C", 0.1674, 0.6684, 0.0147], ["C", 0.3312, 0.0018, 0.014], ["C", 0.1672, 0.1692, 0.0157], ["C", 0.3344, 0.5003, 0.0143], ["C", 0.5005, 0.8348, 0.0146], ["C", 0.5014, 0.3363, 0.0147], ["C", 0.6685, 0.6708, 0.0123], ["C", 0.8346, 0.0021, 0.0136], ["C", 0.6655, 0.1684, 0.015], ["C", 0.835, 0.5045, 0.0132], ["C", 0.0017, 0.8371, 0.0141], ["C", 0.9981, 0.3345, 0.0132], ["Si", 0.1665, 0.6667, 0.057], ["Si", 0.3326, 1.0, 0.057], ["Si", 0.1667, 0.167, 0.0577], ["Si", 0.3338, 0.4999, 0.0568], ["Si", 0.5003, 0.8331, 0.057], ["Si", 0.5002, 0.334, 0.057], ["Si", 0.667, 0.6675, 0.056], ["Si", 0.8333, 0.0001, 0.0566], ["Si", 0.6666, 0.167, 0.0571], ["Si", 0.8337, 0.5012, 0.0564], ["Si", 1.0, 0.8337, 0.0568], ["Si", 0.9993, 0.3336, 0.0566], ["C", 0.1667, 0.5, 0.0711], ["C", 0.3333, 0.8333, 0.0711], ["C", 0.1667, 1.0, 0.0711], ["C", 0.3333, 0.3333, 0.0711], ["C", 0.5, 0.6667, 0.0711], ["C", 0.5, 0.1667, 0.0711], ["C", 0.6667, 0.5, 0.0711], ["C", 0.8333, 0.8333, 0.0711], ["C", 0.6667, 1.0, 0.0711], ["C", 0.8333, 0.3333, 0.0711], ["C", 0.0, 0.6667, 0.0711], ["C", 0.0, 0.1667, 0.0711], ["Si", 0.1667, 0.5, 0.1139], ["Si", 0.3333, 0.8333, 0.1139], ["Si", 0.1667, 1.0, 0.1139], ["Si", 0.3333, 0.3333, 0.1139], ["Si", 0.5, 0.6667, 0.1139], ["Si", 0.5, 0.1667, 0.1139], ["Si", 0.6667, 0.5, 0.1139], ["Si", 0.8333, 0.8333, 0.1139], ["Si", 0.6667, 1.0, 0.1139], ["Si", 0.8333, 0.3333, 0.1139], ["Si", 0.0, 0.6667, 0.1139], ["Si", 0.0, 0.1667, 0.1139], ["C", 0.1667, 0.6667, 0.1282], ["C", 0.3333, 0.0, 0.1282], ["C", 0.1667, 0.1667, 0.1282], ["C", 0.3333, 0.5, 0.1282], ["C", 0.5, 0.8333, 0.1282], ["C", 0.5, 0.3333, 0.1282], ["C", 0.6667, 0.6667, 0.1282], ["C", 0.8333, 0.0, 0.1282], ["C", 0.6667, 0.1667, 0.1282], ["C", 0.8333, 0.5, 0.1282], ["C", 0.0, 0.8333, 0.1282], ["C", 0.0, 0.3333, 0.1282], ["Si", 0.1667, 0.6667, 0.1709], ["Si", 0.3333, 0.0, 0.1709], ["Si", 0.1667, 0.1667, 0.1709], ["Si", 0.3333, 0.5, 0.1709], ["Si", 0.5, 0.8333, 0.1709], ["Si", 0.5, 0.3333, 0.1709], ["Si", 0.6667, 0.6667, 0.1709], ["Si", 0.8333, 0.0, 0.1709], ["Si", 0.6667, 0.1667, 0.1709], ["Si", 0.8333, 0.5, 0.1709], ["Si", 0.0, 0.8333, 0.1709], ["Si", 0.0, 0.3333, 0.1709], ["C", 1.0, 0.5, 0.185], ["C", 0.1667, 0.8333, 0.185], ["C", 0.0, 0.0, 0.185], ["C", 0.1667, 0.3333, 0.185], ["C", 0.3333, 0.6667, 0.185], ["C", 0.3333, 0.1667, 0.185], ["C", 0.5, 0.5, 0.185], ["C", 0.6667, 0.8333, 0.185], ["C", 0.5, 1.0, 0.185], ["C", 0.6667, 0.3333, 0.185], ["C", 0.8333, 0.6667, 0.185], ["C", 0.8333, 0.1667, 0.185], ["Si", 1.0, 0.5, 0.2279], ["Si", 0.1667, 0.8333, 0.2279], ["Si", 0.0, 0.0, 0.2279], ["Si", 0.1667, 0.3333, 0.2279], ["Si", 0.3333, 0.6667, 0.2279], ["Si", 0.3333, 0.1667, 0.2279], ["Si", 0.5, 0.5, 0.2279], ["Si", 0.6667, 0.8333, 0.2279], ["Si", 0.5, 1.0, 0.2279], ["Si", 0.6667, 0.3333, 0.2279], ["Si", 0.8333, 0.6667, 0.2279], ["Si", 0.8333, 0.1667, 0.2279], ["C", 0.1667, 0.6667, 0.2422], ["C", 0.3333, 0.0, 0.2422], ["C", 0.1667, 0.1667, 0.2422], ["C", 0.3333, 0.5, 0.2422], ["C", 0.5, 0.8333, 0.2422], ["C", 0.5, 0.3333, 0.2422], ["C", 0.6667, 0.6667, 0.2422], ["C", 0.8333, 0.0, 0.2422], ["C", 0.6667, 0.1667, 0.2422], ["C", 0.8333, 0.5, 0.2422], ["C", 0.0, 0.8333, 0.2422], ["C", 0.0, 0.3333, 0.2422], ["H", 0.1667, 0.6667, 0.2664], ["H", 0.3333, 0.0, 0.2664], ["H", 0.1667, 0.1667, 0.2664], ["H", 0.3333, 0.5, 0.2664], ["H", 0.5, 0.8333, 0.2664], ["H", 0.5, 0.3333, 0.2664], ["H", 0.6667, 0.6667, 0.2664], ["H", 0.8333, 0.0, 0.2664], ["H", 0.6667, 0.1667, 0.2664], ["H", 0.8333, 0.5, 0.2664], ["H", 0.0, 0.8333, 0.2664], ["H", 0.0, 0.3333, 0.2664], ["Tm", 0.3968, 0.3209, 0.6911], ["O", 0.5011, 0.9937, 0.6569], ["Tm", 0.8829, 0.7464, 0.8087], ["O", 0.622, 0.1519, 0.9131], ["O", 0.9901, 0.9362, 0.7797], ["Ta", 0.1492, 0.9941, 0.8761], ["Tm", 0.6329, 0.8281, 0.8709], ["O", 0.33, 0.6592, 0.9644], ["O", 0.6489, 0.0994, 0.7701], ["O", 0.1922, 0.7739, 0.7772], ["Tm", 0.171, 0.5349, 0.6862], ["Tm", 0.3478, 0.3933, 0.8668], ["O", 0.9877, 0.3574, 0.7069], ["O", 0.8065, 0.1566, 0.9627], ["Ta", 0.178, 0.1762, 0.9357], ["Ta", 0.0639, 0.6334, 0.7516], ["O", 0.8938, 0.5833, 0.7789], ["O", 0.2966, 0.1588, 0.8523], ["O", 0.4231, 0.1674, 0.7147], ["O", 0.1885, 0.3522, 0.6584], ["O", 0.3639, 0.0642, 0.7725], ["Tm", 0.9325, 0.1899, 0.8761], ["Tm", 0.2168, 0.5063, 0.9318], ["Tm", 0.873, 0.236, 0.7487], ["O", 0.9291, 0.2291, 0.7957], ["O", 0.8373, 0.0585, 0.7182], ["Ta", 0.5432, 0.656, 0.8016], ["O", 0.1614, 0.3193, 0.964], ["O", 0.5547, 0.8393, 0.8002], ["O", 0.0073, 0.511, 0.9617], ["Tm", 0.9339, 0.4511, 0.8213], ["O", 0.8116, 0.0073, 0.843], ["Tm", 0.7465, 0.5664, 0.8766], ["Ta", 0.6044, 0.9771, 0.9332], ["O", 0.413, 0.6188, 0.8681], ["O", 0.5143, 0.9399, 0.8539], ["O", 0.2965, 0.1195, 0.9115], ["O", 0.1251, 0.2781, 0.8464], ["O", 0.6682, 0.8297, 0.658], ["Tm", 0.0143, 0.1804, 0.6883], ["O", 0.2638, 0.9111, 0.8725], ["O", 0.6802, 0.6951, 0.8345], ["O", 0.2269, 0.684, 0.7235], ["Tm", 0.1727, 0.066, 0.7512], ["O", 0.3304, 0.152, 0.6577], ["O", 0.671, 0.8577, 0.9613], ["O", 0.3388, 0.6682, 0.6567], ["O", 0.014, 0.3391, 0.9121], ["O", 0.1424, 0.9154, 0.7159], ["Tm", 0.4061, 0.2393, 0.8071], ["O", 0.4189, 0.455, 0.8176], ["O", 0.6818, 0.6695, 0.7745], ["O", 0.8209, 0.2755, 0.8516], ["O", 0.5409, 0.3752, 0.8842], ["Tm", 0.7111, 0.5225, 0.7463], ["O", 0.6096, 0.4782, 0.7041], ["Tm", 0.0076, 0.0898, 0.8142], ["O", 0.8247, 0.1531, 0.6578], ["Tm", 0.1975, 0.4201, 0.7994], ["O", 0.0211, 0.8257, 0.907], ["O", 0.2061, 0.2227, 0.7869], ["O", 0.8288, 0.6372, 0.6569], ["O", 0.8903, 0.6013, 0.8409], ["O", 0.1576, 0.6547, 0.9082], ["O", 0.1577, 0.5598, 0.8305], ["Tm", 0.8454, 0.8652, 0.9308], ["Tm", 0.6581, 0.9794, 0.687], ["O", 0.3744, 0.6038, 0.7743], ["O", 0.2957, 0.361, 0.9151], ["O", 0.0425, 0.0744, 0.9027], ["O", 0.0236, 0.0231, 0.963], ["Tm", 0.9766, 0.8124, 0.6848], ["O", 0.7139, 0.7183, 0.8985], ["O", 0.327, 0.1852, 0.9645], ["O", 0.5041, 0.4935, 0.962], ["O", 0.4738, 0.8347, 0.9091], ["O", 0.8505, 0.5262, 0.914], ["O", 0.9954, 0.997, 0.6585], ["O", 0.6456, 0.3157, 0.6556], ["Tm", 0.6786, 0.0826, 0.8203], ["O", 0.8611, 0.6959, 0.961], ["O", 0.6655, 0.335, 0.9636], ["O", 0.7657, 0.9985, 0.9071], ["Ta", 0.5387, 0.1667, 0.7485], ["O", 0.9995, 0.5055, 0.6566], ["Tm", 0.2924, 0.7267, 0.8648], ["Tm", 0.5094, 0.34, 0.9337], ["Tm", 0.402, 0.8194, 0.7631], ["O", 0.9245, 0.6245, 0.7185], ["O", 0.4923, 0.9656, 0.722], ["Tm", 0.8305, 0.3277, 0.933], ["O", 0.054, 0.4648, 0.7664], ["O", 0.1542, 0.816, 0.9631], ["O", 0.0197, 0.9203, 0.8436], ["O", 0.1977, 0.2314, 0.7165], ["O", 0.4934, 0.9938, 0.965], ["O", 0.1548, 0.8278, 0.6576], ["O", 0.5557, 0.1938, 0.8277], ["Ta", 0.0288, 0.6852, 0.9322], ["Tm", 0.8053, 0.436, 0.6865], ["O", 0.7288, 0.3141, 0.7301], ["Tm", 0.4843, 0.1186, 0.872], ["Tm", 0.3328, 0.9699, 0.6891], ["O", 0.5573, 0.3352, 0.7695]]}, "definitions": "The barrier for holes is the channel's valence edge less the insulator's, and that for electrons is the insulator's conduction edge less the channel's. By our own rule, the glass's valence edge passes over one filled level for every 20 anions, which in oxides usually puts it 0.2 to 0.7 eV under the highest, and with nitrogen can put it further. Its conduction edge passes over up to as many empty levels that are spread over fewer than ten atoms.", "run_times": ["r²SCAN and HSE06 on the channel's crystal in our DFT code (8 atoms): 8 s on 16 vCPUs (Intel Xeon).", "melt, quench and vibrations of the glass with PET-MAD, 6 runs (97 atoms): 732 to 1,465 s each on 4 vCPUs (AMD EPYC, Intel Xeon).", "r²SCAN relaxation of the glass in our DFT code, 6 runs (97 atoms): 130 to 481 s each on 16 vCPUs (AMD EPYC, Intel Xeon).", "levels of the glass in our DFT code, once with HSE06 and twice with dielectric-dependent PBE0, 6 runs (97 atoms): 181 to 296 s each on 16 vCPUs (AMD EPYC).", "melt and quench of the insulator on the channel with PET-MAD, 10 runs (272 atoms): 606 to 1,728 s each on 16 vCPUs (AMD EPYC, Intel Xeon).", "r²SCAN relaxation of the stack in our DFT code, 10 runs (368 atoms): 291 to 757 s each on 16 vCPUs (Intel Xeon)."]}